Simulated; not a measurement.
{"formula": "CaFe2NpO6", "space_group": "P1", "property": "refractive index and optical absorption", "method": {"name": "r²SCAN+U by independent particles, moved to HSE06's gap, without excitons, local fields, phonons or spin–orbit coupling", "program": "dft", "known_error": "We have no test on magnets, and in our tests on 54 other crystals with direct gaps over 1.2 eV, it missed the refractive index measured below the gap by 3% on average."}, "notes": ["In a magnet one shift for all transitions is crude, and those within an ion's own shell, which colour many such crystals, are missing. With Np, spin–orbit coupling could lower the edge by anything from almost nothing to about 1.2 eV, and no value from this spectrum is corrected for that. If p, d or f levels of Np form a band edge, spin–orbit coupling mixes them, which can brighten a weak or forbidden transition, though not one that parity forbids. r²SCAN+U misplaces the f levels of Np, so the transitions from or to them are unreliable.", "Spin–orbit coupling, which is left out, splits a partly filled f shell, and may change the gap and this spectrum markedly.", "The onsets share the error of HSE06's gap. We have no test on such magnets, and in our tests on four magnetic dioxides of actinides HSE06 missed the measured gap by 0.3 eV on average.", "Coordinates of k are in the reciprocal axes of the conventional cell.", "The remaining notes are on the crystal's structure and ground state.", "A partly filled 5f shell has several states in r²SCAN, and a calculation can end in one that is up to 0.1 eV per atom above the lowest, with another gap and another ranking of the magnetic orders.", "The ground state's moments on neptunium are the spins alone, without the orbital moments that spin–orbit coupling brings. The real moments on neptunium, and their order, may be quite different, or they may vanish.", "r²SCAN puts the filled 5f levels of neptunium too high and the empty ones too low, so the real gap may be much wider than r²SCAN's, as it was by 1.5 to 2 eV in our tests of three dioxides.", "With spin–orbit coupling a gap in r²SCAN+U is usually too narrow, so it needn't be nearer the real one than the gap without.", "r²SCAN+U can choose the wrong magnetic order, or give one to a crystal that really has none."], "values": {"refractive_index_at_long_wavelengths": 2.32, "electronic_permittivity": 5.39, "refractive_index_at_589_nm": 2.32, "refractive_index_at_589_nm_by_polarisation": {"at 32° from a": 1.89, "at 44° from c": 2.4, "at 13° from b": 2.61}, "birefringence_at_long_wavelengths": 0.191, "birefringence_at_589_nm": 0.722, "abbe_number": null, "onset_of_direct_absorption_at_1_per_μm_eV": 1.79, "onset_above_band_gap_eV": 0.43, "onset_of_direct_absorption_at_10_per_μm_eV": 1.93, "direct_absorption_at_589_nm_per_μm": 11, "efficiency_of_an_ideal_solar_cell_0.5_μm_thick_by_direct_absorption_percent": 19.5}, "structure": {"cell": {"a": 5.417, "b": 5.483, "c": 5.755, "alpha": 90.43, "beta": 116.47, "gamma": 119.48}, "sites": [["Ca", "1a", 0, 0, 0], ["Fe", "1a", 0.566, 0.2748, 0.8499], ["Fe", "1a", 0.5983, 0.8191, 0.3834], ["Np", "1a", 0.982, 0.49, 0.4662], ["O", "1a", 0.0979, 0.2116, 0.6646], ["O", "1a", 0.1175, 0.436, 0.2041], ["O", "1a", 0.4665, 0.8843, 0.661], ["O", "1a", 0.5231, 0.105, 0.1716], ["O", "1a", 0.7792, 0.6883, 0.2105], ["O", "1a", 0.7935, 0.5562, 0.6858]], "relaxed_in": "r²SCAN+U (U = 2.5 eV on Fe)", "starting_structure": "a calculated one from the Alexandria database"}, "ground_state": {"method": "r²SCAN+U", "program": "dft", "energy_above_hull_meV_per_atom": 118, "magnetic_order": "ferrimagnetic"}, "notes_on_the_results": {"notes": ["Every transition is moved up by 0.65 eV, which makes the least direct gap 1.75 eV, as in HSE06. The band gap in HSE06 is 1.36 eV, and without a phonon or the flip of a spin nothing is absorbed between the two.", "The transition across r²SCAN+U's least direct gap, at a point near k = (0.26, −0.08, 0.34), is forbidden or nearly so: its Kane energy 2|p|²/m is under 0.01 eV. No transition at that point up to 3.0 eV higher has a mean Kane energy of 1 eV.", "The polarisations' onsets lie close together: their spread, from where one reaches 1 per μm to where all do, is 0.04 eV.", "Up to 9 eV, the mean ε₂, smoothed by 0.1 eV, has peaks of 3.1 at 2.0 eV, 2.8 at 3.3 eV, 3.9 at 5.6 eV and 4.3 at 6.7 eV.", "Light of 589 nm lies above the direct gap, so the index there is the real part of a complex one, which we haven't tested and which can change fast with the wavelength. The mean index doesn't rise from 656 nm to 486, where it is 2.91 and 2.06, so it has no Abbe number.", "Sunlight (AM1.5G) offers 34.2 mA/cm² above the band gap of 1.36 eV, of which a film 500 nm thick on a mirror, with no reflection at its front, absorbs 20.1 by direct transitions. With only the radiative loss of a perfect absorber with that gap, a film's efficiency would be 19.5%."]}, "run_times": {"this_property": ["HSE06 single point with band energies, 2 runs (10 atoms, 60 k-points, bands at 9 k-points, spin-polarised): 6.8 to 19 min each on 16 vCPUs (Intel Xeon).", "PBEsol+U single point, 2 runs (10 atoms, 3×3×3 k-mesh, spin-polarised): 19 to 48 s each on 4 vCPUs (Intel Xeon).", "PBEsol+U search for the lowest filling of the orbitals (10 atoms, 3×3×3 k-mesh, spin-polarised, light settings): 1.9 min on 4 vCPUs (Intel Xeon).", "r²SCAN+U single point with independent-particle optics, 2 runs (10 atoms, 7×7×7 k-mesh, spin-polarised): 2.9 min (1 k-point for the optics, 41 empty bands) and 8.5 min (56 empty bands, k·p interpolation between the k-points) on 16 vCPUs (Intel Xeon).", "Together these used 10 vCPU-hours."]}}